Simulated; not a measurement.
{"formula": "Ir5Pt", "space_group": "P4/mmm", "property": "optical response and colour of a metal", "method": {"name": "r²SCAN", "program": "dft", "known_error": "In our tests on 21 metals, its reflectance near 633 nm missed the measured one by 4 percentage points in the median, but by 19 to 28 in copper, TiN and AuAl₂, and in an earlier test by 38 in VN."}, "notes": ["The spectrum is that of independent particles, without local fields or spin–orbit coupling. The free electrons' damping isn't calculated, but taken as 0.1 eV. The transitions between bands are smeared by 0.1 eV, and their lifetimes, which would smooth peaks and dips, are left out.", "A reflectance is a flat surface's at normal incidence, and the colour is that of its mirror reflection in daylight. They and ε are means over polarisations. The film is free-standing and has that mean ε, and the sunlight is AM1.5G. The sphere is far smaller than the wavelength, and a value for a range is a mean over photon energy.", "The lowest plasmon is taken as the first energy at which ε₁ rises through zero with an ε₂ under 2, or under 5 if that zero is sharp."], "structure": {"cell": {"a": 2.727, "c": 11.614}, "sites": [["Ir", "1a", 0, 0, 0], ["Ir", "2g", 0, 0, 0.3269], ["Ir", "2h", 0.5, 0.5, 0.1662], ["Pt", "1d", 0.5, 0.5, 0.5]], "relaxed_in": "r²SCAN", "starting_structure": "a calculated one from the Alexandria database"}, "values": {"unscreened_plasma_energy_of_free_electrons_eV": 8.54, "least_unscreened_plasma_energy_over_polarisations_eV": 7.76, "polarisation_of_plasmon_and_onset": "across c", "lowest_plasmon_eV": null, "interband_onset_eV": null, "reflectance_percent": {"450 nm": 75, "550 nm": 74, "633 nm": 76, "650 nm": 77}, "permittivity_at_633_nm": {"ε1": -25, "ε2": 34}, "interband_ε2": {"0.5 eV": 193, "0.75 eV": 99, "1 eV": 58, "1.25 eV": 43, "1.5 eV": 37, "2 eV": 32, "3 eV": 17, "5 eV": 6.1}, "plasmonic_quality_−ε1/ε2_at_633_nm": 0.74, "colour_CIELAB": {"L*": 89, "a*": 0, "b*": 0, "C*": 1}, "sunlight_absorbed_by_an_opaque_piece_percent": 20, "daylight_through_a_10_nm_film_percent": 10, "width_of_hyperbolic_range_eV": 0.0, "absorption_of_a_small_sphere_in_water_um2_per_um3": {"400 to 700 nm": 7.3, "700 to 1350 nm": 1.7}, "mean_interband_ε2_from_800_to_2500_nm": 76}, "ground_state": {"method": "r²SCAN", "program": "dft", "energy_above_hull_meV_per_atom": 30, "magnetic_order": "none"}, "notes_on_the_results": {"notes": ["The free electrons' plasma energy is 8.54 eV (8.9 across c and 7.8 along c). The plasmon is given for light polarised across c, where the crystal conducts best. That polarisation's ε₁ first rises through zero at 7.75 eV, but with an ε₂ of 3.1 that is too damped to count as a plasmon. With such a loss a zero counts only if its width is under a fifth of its energy, and this one's width is 2.65 eV. That polarisation has no plasmon up to 24 eV.", "For light polarised across c, the ε₂ of the transitions between bands is already over 1 at 0.3 eV, the lowest energy that is looked at, so no onset is given.", "The absorption of a small sphere of it in water has no strong, clear peak between 0.5 and 5 eV, but rises to 47 μm² per μm³ by 5 eV. The sphere's plasmon needs ε₁ near −3.5 and a small ε₂."]}, "run_times": {"this_property": ["r²SCAN single point with independent-particle optics (6 atoms, 676 k-points, 338-point k-mesh for the optics, 114 bands, k·p interpolation between the k-points): 2.6 min on 4 vCPUs (AMD EPYC)."]}}